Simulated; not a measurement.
{"formula": "MoAl12", "space_group": "Im-3", "property": "Bader charges", "method": {"name": "r²SCAN, with Bader's analysis of an all-electron density by linearised augmented plane waves (LAPW), on the structure that was relaxed by PAW", "program": "The DFT code, after a first analysis in the DFT code", "known_error": "LAPW is used since a transition metal here has several Al neighbours, and the boundary between them is sensitive to the density near Al. We give no figure for LAPW's own error, and these values are for one functional, one volume and one k-mesh, and for its default basis."}, "notes": ["A Bader charge is not an oxidation state: in a salt it's usually smaller, and in an alloy it also counts how the atoms share the space.", "Our own script averages the atoms' charges, and gives any maximum of the density on a bond between two like atoms of a non-metal or metalloid to those atoms.", "Electrons between the atoms, as in an electride, count as an atom's unless the density has a maximum there."], "structure": {"cell": {"a": 7.536}, "sites": [["Mo", "2a", 0, 0, 0], ["Al", "24g", 0, 0.1867, 0.3073]], "relaxed_in": "r²SCAN", "starting_structure": "a calculated one from the Materials Project"}, "values": {"mean_charges_e": {"Mo": -4.24, "Al": 0.35}, "mean_basin_volumes_Å3": {"Mo": 33.8, "Al": 15.0}}, "ground_state": {"method": "r²SCAN", "program": "dft", "energy_above_hull_meV_per_atom": 15, "magnetic_order": "none"}, "notes_on_the_results": {"notes": ["No other run in this record confirms LAPW's figures."]}, "run_times": {"this_property": ["r²SCAN single point with Bader charges (13 atoms, 8×8×8 k-mesh): 82 s on 4 vCPUs (AMD EPYC).", "r²SCAN all-electron LAPW single point with Bader charges (13 atoms, 8×8×8 k-mesh): 56 s on 16 vCPUs (Intel Xeon).", "Together these used 20 vCPU-minutes."]}}